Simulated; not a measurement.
{"material": "amorphous Hf₀.₉La₀.₁O₁.₉₅ on 4H-SiC", "family": "amorphous insulators on GaN and silicon carbide", "design": {"channel": "4H-SiC", "host": "Hf", "guest": "La", "share": 0.1, "nitrogen": 0}, "what": "one cell of amorphous Hf₀.₉La₀.₁O₁.₉₅", "formula": "Hf32La4O70", "method": "Quenched from the melt with the learned potential PET-MAD, which also gave the vibrations, and relaxed with its cell in r²SCAN (our DFT code). The gap with vibrations is from one snapshot, so its difference from the gap at rest is noisy. A gap is at Γ. It passes over one filled level for every 20 anions, and up to as many empty ones that are spread over fewer than ten atoms. The optical permittivity is from r²SCAN in VASP.", "check_against_measurements": {"summary": "Barriers for holes were compared with 18 photoemission values from three groups, mostly of simple oxides on GaN. A change of insulator within one group's values was 0.63 eV off, against 1.03 eV for predicting no change, but among the metal oxides alone it was hardly better than predicting no change. Barriers for electrons failed the same check (1.6 eV off, no better than no change), and oxynitrides, the interface's own dipole and the other properties are unchecked.", "properties": {"barrier for holes": {"bar": "missed, with an error in a change of 0.63 eV, where 0.5 was allowed and predicting no change gives 1.03", "least_change_taken_as_resolved": "0.65 eV"}}, "failed": {"barrier for electrons": "an error in a change of 1.63 eV, against a bar of 0.50 and 1.60 for predicting no change"}}, "known_limit": "Against 12 measured cases on GaN and SiC, ten of this method's conduction edges were within about 0.8 eV, as often high as low. MgO's was about 3 eV too low, and that of an oxide of Al and Ti 1.5 eV too high. So a change in the barrier for electrons between insulators was no better than predicting none.", "caveats": ["By our own rule, a cell is partly crystallised if its cations' strongest Bragg peak is over half a perfect crystal's. Glassy ones have 0.15 to 0.4 of it, and some lie between.", "The hybrid's gaps of these glasses can miss those of real films by about 2 eV either way. Silica's is 9.9 eV against a measured 8.9 (Afanas'ev and Stesmans, 2000), and MgO's barriers on GaN are 2.3 eV for holes and 0.1 for electrons, against a measured 1.2 and 2.8 (Supardan and colleagues, 2019)."], "quench_ps": 13.8, "partly_crystallised": false, "density_g_cm3": 9.006, "optical_permittivity_zz": 4.22, "gap_ev": {"r2scan": 4.722, "hse06": 5.843, "dielectric_dependent_pbe0": 6.478, "dielectric_dependent_pbe0_with_vibrations": 6.208}, "cations": {"Hf": {"anions_around": 6.531, "median_bond_angstrom": 2.11}, "La": {"anions_around": 7.75, "median_bond_angstrom": 2.487}}, "largest_force_left_ev_angstrom": 0.02, "structure_from_learned_potential": {"lattice_angstrom": [[11.173, 0.0, 0.0], [0.0, 11.173, 0.0], [0.0, 0.0, 11.173]], "sites_fractional": [["O", 0.2946, 0.2387, 0.6203], ["Hf", 0.417, 0.4896, 0.3229], ["Hf", 0.3309, 0.9274, 0.5984], ["La", 0.9771, 0.5822, 0.9284], ["Hf", 0.5343, 0.5193, 0.6002], ["Hf", 0.2434, 0.4002, 0.7172], ["O", 0.003, 0.8088, 0.2588], ["O", 0.42, 0.0411, 0.928], ["O", 0.5933, 0.8821, 0.9355], ["O", 0.1813, 0.3938, 0.1544], ["O", 0.0061, 0.0514, 0.4686], ["O", 0.7251, 0.3553, 0.1759], ["O", 0.2565, 0.3105, 0.8951], ["Hf", 0.9828, 0.2532, 0.8308], ["O", 0.4702, 0.0499, 0.6214], ["Hf", 0.7324, 0.1606, 0.0821], ["Hf", 0.3696, 0.1918, 0.2753], ["Hf", 0.1385, 0.4058, 0.3318], ["Hf", 0.4495, 0.9295, 0.0757], ["Hf", 0.2337, 0.651, 0.4994], ["O", 0.687, 0.8721, 0.7126], ["O", 0.8821, 0.5865, 0.5594], ["O", 0.6993, 0.5346, 0.6814], ["O", 0.7654, 0.4346, 0.3987], ["O", 0.421, 0.4074, 0.6752], ["Hf", 0.8065, 0.4156, 0.5773], ["Hf", 0.9071, 0.9114, 0.1465], ["O", 0.8105, 0.2294, 0.4817], ["O", 0.806, 0.7793, 0.0452], ["La", 0.1132, 0.2054, 0.0963], ["O", 0.6161, 0.6843, 0.5354], ["O", 0.8043, 0.6477, 0.2858], ["O", 0.5326, 0.1712, 0.4133], ["O", 0.0999, 0.7605, 0.4632], ["O", 0.4287, 0.866, 0.7445], ["Hf", 0.1916, 0.7908, 0.0361], ["O", 0.1861, 0.5057, 0.5846], ["Hf", 0.8649, 0.4731, 0.239], ["Hf", 0.6551, 0.2993, 0.3507], ["O", 0.9155, 0.8912, 0.7789], ["O", 0.2597, 0.5485, 0.8386], ["O", 0.594, 0.9066, 0.4437], ["O", 0.3109, 0.3418, 0.3692], ["Hf", 0.411, 0.2271, 0.9346], ["Hf", 0.6902, 0.2703, 0.816], ["O", 0.6419, 0.3238, 0.6333], ["O", 0.5967, 0.0459, 0.1128], ["O", 0.0389, 0.3925, 0.9265], ["O", 0.0706, 0.277, 0.4522], ["Hf", 0.9399, 0.1798, 0.3631], ["O", 0.2701, 0.7499, 0.6457], ["O", 0.7393, 0.1451, 0.2738], ["O", 0.51, 0.3344, 0.2352], ["O", 0.2554, 0.0493, 0.4849], ["O", 0.5371, 0.8299, 0.2161], ["O", 0.5315, 0.4043, 0.4553], ["O", 0.4442, 0.4114, 0.9506], ["Hf", 0.5409, 0.9988, 0.7886], ["O", 0.5572, 0.6166, 0.2914], ["Hf", 0.942, 0.7044, 0.4038], ["Hf", 0.7605, 0.716, 0.6331], ["O", 0.512, 0.2022, 0.7782], ["O", 0.9882, 0.1012, 0.7046], ["O", 0.0058, 0.5351, 0.345], ["Hf", 0.2715, 0.4704, 0.0153], ["O", 0.4015, 0.5101, 0.1394], ["O", 0.8767, 0.5356, 0.0789], ["O", 0.7543, 0.8913, 0.2469], ["O", 0.5955, 0.2468, 0.9949], ["O", 0.0727, 0.1153, 0.9173], ["O", 0.8496, 0.3282, 0.7288], ["Hf", 0.1306, 0.15, 0.5843], ["Hf", 0.0703, 0.9616, 0.8258], ["Hf", 0.5101, 0.756, 0.4037], ["O", 0.8164, 0.0126, 0.0144], ["O", 0.4294, 0.0236, 0.2575], ["O", 0.3433, 0.8223, 0.4378], ["O", 0.7858, 0.6918, 0.826], ["O", 0.2722, 0.9098, 0.1399], ["O", 0.0944, 0.3007, 0.6964], ["O", 0.1784, 0.8085, 0.8571], ["O", 0.7102, 0.0839, 0.7909], ["O", 0.8282, 0.2369, 0.9418], ["O", 0.1969, 0.1468, 0.2717], ["Hf", 0.7693, 0.8798, 0.8931], ["Hf", 0.6859, 0.724, 0.177], ["Hf", 0.3401, 0.7181, 0.808], ["La", 0.1707, 0.9407, 0.3319], ["O", 0.3466, 0.2085, 0.0995], ["O", 0.9691, 0.0696, 0.2132], ["O", 0.615, 0.6075, 0.0475], ["O", 0.4157, 0.6026, 0.4834], ["O", 0.85, 0.8179, 0.5164], ["O", 0.2462, 0.561, 0.3359], ["Hf", 0.4722, 0.2338, 0.5918], ["Hf", 0.6395, 0.5989, 0.8676], ["O", 0.1944, 0.9979, 0.6968], ["O", 0.0385, 0.8871, 0.0136], ["Hf", 0.5672, 0.4274, 0.0784], ["O", 0.6776, 0.435, 0.9041], ["Hf", 0.6088, 0.0041, 0.298], ["La", 0.8255, 0.015, 0.6083], ["O", 0.4967, 0.6243, 0.7647], ["O", 0.9752, 0.3217, 0.2456], ["O", 0.3721, 0.7749, 0.9826], ["O", 0.1571, 0.6173, 0.0463]]}, "structure_after_r2scan": {"lattice_angstrom": [[11.199, 0.303, 0.647], [0.303, 11.016, -0.009], [0.647, -0.009, 11.086]], "sites_fractional": [["O", 0.3033, 0.2333, 0.6488], ["Hf", 0.4038, 0.4698, 0.341], ["Hf", 0.3767, 0.924, 0.5742], ["La", 0.9895, 0.6218, 0.9127], ["Hf", 0.5435, 0.51, 0.6062], ["Hf", 0.229, 0.4047, 0.7441], ["O", 0.0258, 0.8038, 0.2252], ["O", 0.4253, 0.0382, 0.9388], ["O", 0.5966, 0.8561, 0.9311], ["O", 0.1733, 0.3894, 0.1548], ["O", 0.0359, 0.0662, 0.4826], ["O", 0.7155, 0.3537, 0.1706], ["O", 0.2581, 0.3171, 0.9198], ["Hf", 0.9767, 0.2692, 0.8225], ["O", 0.4925, 0.0545, 0.6237], ["Hf", 0.7205, 0.1615, 0.0722], ["Hf", 0.3606, 0.1792, 0.3021], ["Hf", 0.1306, 0.3969, 0.334], ["Hf", 0.452, 0.9171, 0.0776], ["Hf", 0.2262, 0.6568, 0.518], ["O", 0.6977, 0.8803, 0.7012], ["O", 0.8899, 0.59, 0.531], ["O", 0.7092, 0.5405, 0.673], ["O", 0.7619, 0.4131, 0.3972], ["O", 0.4096, 0.4158, 0.6846], ["Hf", 0.8321, 0.4149, 0.5574], ["Hf", 0.9107, 0.9287, 0.1491], ["O", 0.7969, 0.1793, 0.467], ["O", 0.8413, 0.7884, 0.027], ["La", 0.1295, 0.1876, 0.0965], ["O", 0.6157, 0.6732, 0.5189], ["O", 0.7972, 0.6455, 0.2932], ["O", 0.5241, 0.1536, 0.4038], ["O", 0.0923, 0.7578, 0.4556], ["O", 0.4376, 0.8676, 0.7393], ["Hf", 0.1794, 0.8021, 0.0527], ["O", 0.1702, 0.5419, 0.6425], ["Hf", 0.8575, 0.4654, 0.2286], ["Hf", 0.6495, 0.2843, 0.3427], ["O", 0.9359, 0.8891, 0.7842], ["O", 0.2636, 0.5568, 0.8561], ["O", 0.5398, 0.8929, 0.4465], ["O", 0.2958, 0.3317, 0.4002], ["Hf", 0.415, 0.2315, 0.9543], ["Hf", 0.6861, 0.2774, 0.8133], ["O", 0.6399, 0.3371, 0.6363], ["O", 0.5975, 0.0285, 0.1051], ["O", 0.0425, 0.4252, 0.8752], ["O", 0.9938, 0.3388, 0.465], ["Hf", 0.9556, 0.1841, 0.369], ["O", 0.2874, 0.7658, 0.6415], ["O", 0.7247, 0.128, 0.2524], ["O", 0.4971, 0.3196, 0.2409], ["O", 0.2905, 0.0584, 0.4701], ["O", 0.5517, 0.806, 0.2113], ["O", 0.5218, 0.3795, 0.4651], ["O", 0.4412, 0.4162, 0.9722], ["Hf", 0.5438, 0.9962, 0.7852], ["O", 0.5616, 0.5651, 0.2775], ["Hf", 0.9505, 0.6999, 0.3762], ["Hf", 0.7536, 0.7179, 0.6098], ["O", 0.5163, 0.2042, 0.7854], ["O", 0.9991, 0.1026, 0.7139], ["O", 0.0014, 0.5317, 0.3039], ["Hf", 0.2699, 0.4868, 0.0327], ["O", 0.3834, 0.5194, 0.1631], ["O", 0.8475, 0.5561, 0.0759], ["O", 0.7569, 0.8782, 0.2438], ["O", 0.5881, 0.2508, 0.9981], ["O", 0.0777, 0.1446, 0.9073], ["O", 0.8463, 0.3095, 0.707], ["Hf", 0.1564, 0.1431, 0.5981], ["Hf", 0.0772, 0.9741, 0.8304], ["Hf", 0.5107, 0.7228, 0.3841], ["O", 0.8313, 0.0182, 0.0122], ["O", 0.4218, 0.0059, 0.2549], ["O", 0.3381, 0.8018, 0.4193], ["O", 0.7916, 0.6986, 0.8091], ["O", 0.2634, 0.922, 0.1451], ["O", 0.0976, 0.3061, 0.6764], ["O", 0.1643, 0.7996, 0.8671], ["O", 0.7127, 0.0738, 0.814], ["O", 0.8214, 0.2497, 0.9341], ["O", 0.1631, 0.1922, 0.3102], ["Hf", 0.7742, 0.892, 0.8868], ["Hf", 0.7217, 0.7096, 0.1512], ["Hf", 0.3367, 0.7224, 0.8065], ["La", 0.1748, 0.9315, 0.346], ["O", 0.3407, 0.193, 0.1228], ["O", 0.9867, 0.0552, 0.237], ["O", 0.6119, 0.6203, 0.0425], ["O", 0.4122, 0.5886, 0.4869], ["O", 0.8476, 0.8243, 0.492], ["O", 0.2271, 0.5447, 0.3686], ["Hf", 0.4765, 0.24, 0.6018], ["Hf", 0.6409, 0.6134, 0.8602], ["O", 0.2153, 0.9992, 0.6933], ["O", 0.0585, 0.9382, 0.019], ["Hf", 0.5608, 0.4458, 0.0916], ["O", 0.666, 0.4418, 0.8986], ["Hf", 0.5983, 0.9888, 0.2929], ["La", 0.8487, 0.0175, 0.6094], ["O", 0.5005, 0.6244, 0.7638], ["O", 0.9603, 0.3053, 0.2262], ["O", 0.3599, 0.7733, 0.9827], ["O", 0.139, 0.6288, 0.0609]]}, "run_times": ["r²SCAN and HSE06 on the channel's crystal in our DFT code (8 atoms): 8 s on 16 vCPUs (Intel Xeon).", "melt, quench and vibrations of the glass with PET-MAD, 6 runs (106 atoms): 1,339 to 1,938 s each on 4 vCPUs (AMD EPYC).", "r²SCAN relaxation of the glass in our DFT code, 6 runs (106 atoms): 173 to 441 s each on 16 vCPUs (AMD EPYC, Intel Xeon).", "levels of the glass in our DFT code, once with HSE06 and twice with dielectric-dependent PBE0, 6 runs (106 atoms): 516 to 2,639 s each on 16 vCPUs (AMD EPYC, Intel Xeon).", "melt and quench of the insulator on the channel with PET-MAD, 10 runs (286 atoms): 1,060 to 1,628 s each on 16 vCPUs (AMD EPYC, Intel Xeon).", "r²SCAN relaxation of the stack in our DFT code, 10 runs (382 atoms): 290 to 804 s each on 16 vCPUs (AMD EPYC, Intel Xeon)."]}